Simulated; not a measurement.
{"series": "Decomposition of Ir(MeCp)(L) in the gas", "what_changes": "the ligand L", "about": "These values are gathered from the members' own records, and the series may have further members that aren't given here. A pair of members is compared in the methods that have both. The methods disagree on it if two put it in opposite orders, each by more than any stated margin, and it's otherwise too close to tell if one is within that margin. Signs are counted likewise. A percentage is null where the mean size is within the margin. Agreement between methods doesn't show that they're right.", "quantities": [{"quantity": "log10 of the forward rate per second of the first step of decomposition, or of a ceiling on it, at 300 °C", "methods_and_checks": ["Single points in Gaussian bases in the DFT code, on PBE0-D3(BJ) structures, for the single steps that a search with the learned potential OrbMol-v2 found likeliest. Saddles have transition-state theory's rates, and bonds that break without one a ceiling, from rejoining at every collision. The rates are for 10 Pa of the vapour in 100 Pa of N2, and are forward ones alone, so less is lost where the products rejoin. Surfaces, chains and routes of several steps aren't counted, and can be far faster. Against 5 measured rates of silanes' and aluminium alkyls' eliminations at high pressure, the rates were off by a mean factor of 18.1 in ωB97M-V, 19.8 in PBE0-D3(BJ) and 86.0 in r²SCAN-D4. As free-energy barriers, in ωB97M-V, 8 differences between them of over 0.2 eV (0.68 on average) were 29% off, and 100% had the right sign. So ωB97M-V missed our pass mark (tenfold, with differences under 50% off and 85% right in sign). No transition metal's rate was checked, nor the slowing at low pressure."], "members": [{"member": "Ir(MeCp)(chd)", "note": "In ωB97M-V at 300 °C the fastest is Ir(MeCp)(chd) → IrH(chd) + cyclo[C(CH2)CHCHCHCH], which has only a ceiling. It's for single molecules, with no oligomer counted. Its own record has doubts.", "ωB97M-V": -14.9, "PBE0-D3(BJ)": -14.8, "r²SCAN-D4": -12.8, "ωB97M(2)": -16.7, "CCSD(T)": -13.8}, {"member": "Ir(MeCp)(cod)", "note": "In ωB97M-V at 300 °C the fastest is Ir(MeCp)(cod) → IrH(cod) + cyclo[C(CH2)CHCHCHCH], which has the rate of its saddle. It's for single molecules, with no oligomer counted. Its own record has doubts.", "ωB97M-V": -17.2, "PBE0-D3(BJ)": -15.3, "r²SCAN-D4": -14.2, "ωB97M(2)": -16.8}], "agreement": {"margin": 0.5, "all methods": {"on_each_member's_sign": {"agree": 2, "disagree": 0}, "on_each_pair's_order": {"agree": 0, "disagree": 0, "too_close_to_tell": 1}}, "PBE0-D3(BJ) against ωB97M-V": {"on_each_member's_sign": {"agree": 2, "disagree": 0}, "on_each_pair's_order": {"agree": 0, "disagree": 0, "too_close_to_tell": 1}, "mean_difference": 1.0, "mean_absolute_difference_as_percent_of_the_mean_size": 6.2, "mean_absolute_difference_in_changes_between_members_as_percent_of_their_mean_size": 78.3}, "r²SCAN-D4 against ωB97M-V": {"on_each_member's_sign": {"agree": 2, "disagree": 0}, "on_each_pair's_order": {"agree": 1, "disagree": 0}, "mean_difference": 2.55, "mean_absolute_difference_as_percent_of_the_mean_size": 15.9, "mean_absolute_difference_in_changes_between_members_as_percent_of_their_mean_size": 39.1}, "ωB97M(2) against ωB97M-V": {"on_each_member's_sign": {"agree": 2, "disagree": 0}, "on_each_pair's_order": {"agree": 0, "disagree": 0, "too_close_to_tell": 1}, "mean_difference": -0.7, "mean_absolute_difference_as_percent_of_the_mean_size": 6.9, "mean_absolute_difference_in_changes_between_members_as_percent_of_their_mean_size": 95.7}}}]}